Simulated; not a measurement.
{"material": "amorphous SiO₂/largely crystalline HfO₂ with an oxide layer of 50% In and 50% U", "family": "dipole layers between amorphous silica and largely crystalline hafnia", "design": {"dopant": "U", "codopant": "In", "share": 50}, "added_cations_1e14_per_cm2": {"In": 3.63, "U": 3.63}, "method": "Learned potentials made this structure. NEP89 quenched the two films, and PET-MAD relaxed them, and then, with every mass set to 25 u, melted the middle of the stack at 5000 K, held it at 3200 K for 4.5 ps, cooled it to 1400 K in 9 ps and then to 100 K, and relaxed it. r²SCAN at 500 eV (PAW, Γ point, dipole correction) then relaxed it for up to 12 steps, towards 0.12 eV/Å. Atoms tagged 0 stayed where the potentials put them, and those tagged 2 moved as one body. The undoped stacks' and crystalline oxides' values were calculated beforehand in the DFT code, with the same PAW files. A threshold shift is the vacuum step of a blank, which is the same stack with a layer of HfO₂, less this stack's.", "check_against_measurements": "This method missed its check: for six elements, differences between mean shifts were 0.32 V off, where 0.25 was allowed and predicting no change gives 0.44. That supports a large change's direction, and not its size. The other quantities are unchecked. No measured shift was compared for In. No measured shift was compared for U.", "limits": "There is no silicon channel, gate metal or fixed charge, and the layer was put at the interface by hand. The potentials have no explicit long-range electrostatics. PET-MAD's energies favour large dipoles more than r²SCAN's do, so it probably exaggerates differences between layers. The slab's free faces can set its gap. The melt's height is fixed by an assumed volume for each oxide, which the added thickness mostly repeats.", "note": "This is one small glass. Its step scatters from glass to glass by 0.6 to 1.2 V, depending on the layer, so only the mean of many is a prediction. A state's shares are as the DFT code divides it among the atoms, and another division would give other shares.", "zero_of_the_shifts": "The blank only adds HfO₂ to HfO₂, which should shift nothing, yet its vacuum step lies 0.26 ± 0.05 V from that of the stack with no layer, for an unknown cause. So the zero of these shifts is unsure by about that much, and those from the blank were mostly more negative than the measured ones. This layer's mean shift is negative from the blank and positive from the stack with no layer, so the calculation doesn't show which way it moves a threshold.", "threshold_shift_of_all_cells_V": {"mean": -0.14, "standard_error": 0.062, "cells": 125, "mean_from_the_stack_with_no_layer": 0.115}, "r2SCAN": {"vacuum_step_hafnia_less_silica_eV": -1.531, "slab_gap_eV": 2.01, "highest_filled_state_shares": {"O": 0.95, "Si": 0.0, "Hf": 0.05, "In": 0.0, "U": 0.0}, "lowest_empty_state_shares": {"O": 0.09, "Si": 0.0, "Hf": 0.0, "In": 0.0, "U": 0.91}, "threshold_shift_V": 0.038, "largest_force_left_eV_per_angstrom": 0.484, "dopants": {"In": {"effective_coordination_number": 4.4, "oxygen_bond_angstrom": 2.096, "share_of_its_oxygens_on_Si": 0.29, "share_of_its_oxygens_on_Hf": 0.35}, "U": {"effective_coordination_number": 4.43, "oxygen_bond_angstrom": 2.031, "share_of_its_oxygens_on_Si": 0.11, "share_of_its_oxygens_on_Hf": 0.42}}, "Si_O_Si_bridges": 44, "oxygens_on_one_Si": 8, "O_O_bonds": 0}, "HSE06_on_that_structure": {"vacuum_step_hafnia_less_silica_eV": -1.613, "slab_gap_eV": 3.51}, "structure_from_the_learned_potentials": {"cell_angstrom": [10.5, 10.5, 30.0], "elements": "O Si Si O O Si Si O O Si O O Si O O O O O Si O O O O O O O O O Si O O Si O O O Si Si O O O Si O O O Si O O Si O O Si Si Si O Si O O O O Si O O Si Si Si O Si Si O O O O Hf Hf O Hf Hf O O O Hf Hf O O O O O O O O O O Hf O O O Hf Hf Hf O O O O O O Hf O Hf O O O O O O O O O Hf Hf Hf O O O Hf O O O Hf O O Hf Hf Hf O O Hf O O Hf O O Hf O Hf O O In In O O O O O O U O U O In O In U O O O O U O O O", "tags": "10001011111010010011000010101010111011110000100001011100011010100010011012111211221212221212222112122111222112121122222121111112121121222211112211111111111111111111111111", "positions_angstrom": [[10.134, 0.11, 10.142], [2.773, 7.508, 6.335], [5.548, 6.995, 7.139], [3.584, 1.217, 8.08], [2.361, 2.626, 10.222], [3.217, 6.475, 8.846], [9.884, 5.117, 10.884], [1.031, 1.547, 12.378], [3.249, 0.265, 10.642], [4.05, 10.124, 11.914], [7.612, 2.59, 9.522], [2.497, 7.604, 7.935], [2.982, 3.512, 14.395], [8.548, 8.969, 6.177], [0.393, 4.509, 6.914], [8.19, 0.4, 15.492], [6.854, 7.806, 7.651], [10.115, 5.268, 9.277], [3.504, 1.552, 9.693], [4.607, 8.742, 11.27], [9.142, 8.653, 8.748], [6.147, 5.694, 6.378], [2.276, 0.732, 5.948], [8.913, 0.657, 7.715], [0.216, 3.79, 11.453], [10.33, 0.14, 5.57], [8.303, 5.162, 11.289], [8.212, 4.478, 7.621], [0.095, 7.972, 11.554], [4.796, 1.503, 5.798], [5.716, 6.497, 11.718], [2.027, 4.667, 6.868], [3.234, 6.594, 10.464], [1.005, 8.404, 12.79], [4.978, 2.091, 10.013], [0.05, 9.358, 9.168], [6.069, 3.194, 9.643], [9.266, 8.23, 15.996], [5.149, 0.599, 12.528], [3.154, 9.728, 13.265], [6.69, 4.342, 7.078], [7.545, 0.778, 5.454], [4.416, 7.71, 6.183], [2.776, 3.269, 6.458], [8.794, 10.253, 11.058], [5.593, 3.934, 8.221], [2.401, 5.958, 5.9], [9.656, 5.201, 7.73], [9.346, 6.672, 7.119], [8.503, 0.691, 12.306], [8.824, 0.057, 6.182], [1.641, 2.853, 11.673], [4.262, 7.206, 11.579], [0.829, 8.322, 10.132], [1.202, 10.078, 6.275], [2.55, 5.073, 8.356], [4.798, 6.534, 8.5], [0.013, 6.372, 11.65], [2.709, 3.45, 12.768], [6.364, 1.635, 6.211], [6.023, 4.147, 10.93], [6.475, 1.238, 7.793], [6.761, 5.232, 11.85], [3.366, 1.736, 6.565], [7.773, 1.135, 8.777], [0.888, 9.844, 7.866], [2.384, 8.318, 13.632], [8.456, 7.984, 7.443], [6.737, 3.186, 5.966], [6.804, 5.077, 13.475], [7.607, 0.016, 9.95], [1.851, 8.677, 5.682], [2.98, 0.793, 19.34], [4.667, 2.272, 24.12], [8.399, 7.304, 18.732], [4.717, 3.435, 20.428], [1.195, 8.57, 20.357], [2.916, 1.124, 24.544], [3.722, 2.26, 15.26], [4.463, 2.154, 18.696], [2.914, 10.19, 23.017], [6.419, 10.188, 23.015], [4.614, 10.08, 18.963], [4.667, 3.525, 22.538], [1.501, 2.22, 18.544], [6.419, 8.815, 24.485], [9.917, 8.814, 24.496], [8.178, 8.777, 22.534], [9.841, 4.59, 20.864], [2.914, 6.376, 24.545], [1.247, 7.304, 18.532], [4.667, 0.8, 22.729], [9.914, 4.934, 23.021], [8.166, 6.053, 22.725], [6.418, 1.123, 24.543], [2.942, 2.178, 20.786], [8.161, 8.635, 20.28], [4.666, 7.523, 24.117], [1.275, 3.352, 20.458], [1.158, 8.777, 22.534], [8.169, 3.527, 22.536], [8.16, 1.889, 19.142], [2.988, 4.737, 20.771], [10.374, 5.574, 16.998], [1.166, 0.804, 22.728], [2.913, 4.936, 23.023], [4.665, 6.05, 22.73], [8.021, 3.457, 20.453], [6.416, 4.634, 20.957], [6.418, 3.565, 24.491], [6.775, 7.796, 14.391], [8.169, 0.804, 22.725], [1.377, 10.092, 18.986], [9.838, 9.91, 20.671], [1.165, 3.525, 22.541], [2.912, 8.816, 24.485], [6.416, 6.375, 24.544], [8.169, 2.27, 24.119], [6.416, 4.937, 23.02], [6.502, 6.265, 18.605], [4.668, 8.775, 22.534], [4.932, 4.775, 18.881], [7.745, 9.867, 18.592], [6.327, 0.793, 19.117], [6.444, 7.419, 20.332], [4.102, 4.661, 14.62], [6.49, 1.835, 17.22], [8.168, 7.523, 24.116], [10.035, 7.374, 20.606], [9.912, 3.562, 24.495], [0.962, 3.879, 17.045], [4.667, 8.543, 20.346], [1.163, 7.524, 24.118], [4.554, 7.246, 18.71], [9.913, 6.371, 24.546], [9.917, 10.185, 23.019], [9.916, 1.12, 24.546], [1.164, 6.051, 22.73], [3.036, 5.949, 19.02], [6.272, 2.149, 20.622], [2.87, 7.426, 20.562], [9.847, 5.946, 19.168], [2.916, 3.565, 24.496], [1.166, 2.27, 24.123], [9.102, 3.224, 14.534], [1.076, 4.75, 19.056], [4.652, 3.514, 16.983], [0.639, 7.478, 16.491], [6.446, 9.932, 20.845], [9.133, 8.719, 11.578], [4.361, 7.004, 15.816], [10.05, 10.454, 17.274], [9.699, 2.709, 17.162], [8.083, 4.799, 18.925], [7.86, 2.611, 15.978], [5.75, 9.928, 15.892], [5.629, 6.192, 14.83], [2.003, 8.113, 15.164], [9.724, 2.042, 13.057], [6.531, 2.363, 14.61], [5.101, 0.849, 14.513], [10.014, 0.892, 18.808], [2.871, 4.643, 17.345], [1.553, 3.668, 15.149], [2.958, 9.946, 20.925], [3.455, 7.168, 13.024], [7.518, 9.072, 16.106], [10.214, 2.019, 20.452], [6.684, 7.305, 16.895], [6.37, 4.587, 16.423]]}, "structure_after_r2SCAN": {"cell_angstrom": [10.5, 10.5, 30.0], "elements": "O Si Si O O Si Si O O Si O O Si O O O O O Si O O O O O O O O O Si O O Si O O O Si Si O O O Si O O O Si O O Si O O Si Si Si O Si O O O O Si O O Si Si Si O Si Si O O O O Hf Hf O Hf Hf O O O Hf Hf O O O O O O O O O O Hf O O O Hf Hf Hf O O O O O O Hf O Hf O O O O O O O O O Hf Hf Hf O O O Hf O O O Hf O O Hf Hf Hf O O Hf O O Hf O O Hf O Hf O O In In O O O O O O U O U O In O In U O O O O U O O O", "tags": "10001011111010010011000010101010111011110000100001011100011010100010011012111211221212221212222112122111222112121122222121111112121121222211112211111111111111111111111111", "positions_angstrom": [[10.145, 0.108, 10.142], [2.773, 7.508, 6.335], [5.548, 6.995, 7.139], [3.584, 1.217, 8.08], [2.15, 2.527, 10.092], [3.217, 6.475, 8.846], [9.926, 5.152, 10.872], [1.044, 1.622, 12.48], [3.261, 0.288, 10.56], [4.183, 10.177, 11.731], [7.57, 2.574, 9.538], [2.497, 7.604, 7.935], [3.142, 3.742, 13.976], [8.548, 8.969, 6.177], [0.393, 4.509, 6.914], [8.56, 0.947, 15.045], [6.854, 7.806, 7.651], [10.115, 5.268, 9.277], [3.426, 1.604, 9.65], [4.678, 8.78, 11.073], [9.142, 8.653, 8.748], [6.147, 5.694, 6.378], [2.276, 0.732, 5.948], [8.913, 0.657, 7.715], [0.21, 3.828, 11.384], [10.33, 0.14, 5.57], [8.329, 5.309, 11.13], [8.212, 4.478, 7.621], [0.143, 7.98, 11.543], [4.796, 1.503, 5.798], [5.742, 6.556, 11.645], [2.027, 4.667, 6.868], [3.226, 6.606, 10.459], [1.088, 8.48, 12.742], [4.842, 2.25, 10.039], [0.05, 9.358, 9.168], [6.046, 3.219, 9.66], [9.356, 8.473, 15.256], [5.37, 0.606, 12.246], [3.29, 9.882, 13.086], [6.69, 4.342, 7.078], [7.545, 0.778, 5.454], [4.416, 7.71, 6.183], [2.776, 3.269, 6.458], [8.8, 10.24, 11.043], [5.593, 3.934, 8.221], [2.401, 5.958, 5.9], [9.656, 5.201, 7.73], [9.346, 6.672, 7.119], [8.501, 0.657, 12.295], [8.824, 0.057, 6.182], [1.536, 2.864, 11.577], [4.301, 7.279, 11.473], [0.849, 8.318, 10.11], [1.202, 10.078, 6.275], [2.55, 5.073, 8.356], [4.798, 6.534, 8.5], [0.069, 6.385, 11.678], [2.81, 3.51, 12.404], [6.364, 1.635, 6.211], [6.083, 4.178, 10.955], [6.475, 1.238, 7.793], [6.845, 5.34, 11.743], [3.366, 1.736, 6.565], [7.773, 1.135, 8.777], [0.888, 9.844, 7.866], [2.515, 8.516, 13.504], [8.456, 7.984, 7.443], [6.737, 3.186, 5.966], [7.042, 5.389, 13.367], [7.615, 0.002, 9.936], [1.851, 8.677, 5.682], [3.185, 1.12, 18.847], [4.893, 2.62, 23.576], [8.613, 7.636, 18.199], [4.956, 3.753, 19.923], [1.398, 8.908, 19.842], [3.142, 1.471, 24.0], [3.875, 2.5, 14.868], [4.671, 2.462, 18.232], [3.14, 10.537, 22.472], [6.645, 10.536, 22.471], [4.822, 10.39, 18.43], [4.893, 3.872, 21.994], [1.711, 2.52, 18.09], [6.645, 9.163, 23.941], [10.143, 9.162, 23.952], [8.404, 9.124, 21.989], [10.058, 4.963, 20.358], [3.14, 6.724, 24.001], [1.378, 7.634, 18.1], [4.893, 1.148, 22.185], [10.14, 5.282, 22.477], [8.392, 6.4, 22.181], [6.644, 1.471, 23.999], [3.146, 2.493, 20.302], [8.377, 8.966, 19.756], [4.892, 7.87, 23.572], [1.46, 3.644, 19.937], [1.384, 9.124, 21.989], [8.395, 3.874, 21.992], [8.32, 2.246, 18.375], [3.218, 5.052, 20.236], [10.516, 5.907, 16.543], [1.392, 1.151, 22.183], [3.139, 5.283, 22.479], [4.891, 6.398, 22.186], [8.304, 3.71, 19.88], [6.671, 4.961, 20.389], [6.644, 3.912, 23.947], [6.831, 8.279, 14.033], [8.395, 1.151, 22.18], [1.574, 10.442, 18.488], [10.031, 10.299, 20.087], [1.391, 3.873, 21.996], [3.138, 9.163, 23.94], [6.642, 6.722, 23.999], [8.395, 2.618, 23.574], [6.642, 5.284, 22.476], [6.717, 6.531, 18.18], [4.894, 9.123, 21.989], [5.121, 5.083, 18.378], [7.955, 10.189, 18.009], [6.525, 1.108, 18.554], [6.681, 7.757, 19.845], [4.294, 4.874, 14.149], [6.518, 2.166, 16.616], [8.394, 7.87, 23.572], [10.204, 7.753, 20.133], [10.138, 3.91, 23.95], [1.116, 4.229, 16.577], [4.88, 8.872, 19.822], [1.389, 7.871, 23.573], [4.799, 7.542, 18.246], [10.139, 6.718, 24.001], [10.143, 10.532, 22.474], [10.142, 1.467, 24.002], [1.39, 6.399, 22.185], [3.256, 6.263, 18.525], [6.548, 2.468, 20.054], [3.074, 7.755, 20.034], [10.06, 6.29, 18.71], [3.142, 3.913, 23.952], [1.392, 2.617, 23.578], [9.24, 3.579, 14.232], [1.282, 5.084, 18.575], [4.771, 3.78, 16.514], [0.644, 7.892, 16.139], [6.678, 10.281, 20.283], [9.176, 8.709, 11.572], [4.472, 7.13, 15.58], [10.31, 10.497, 16.772], [10.076, 2.848, 16.651], [8.335, 5.084, 18.385], [7.979, 3.051, 15.578], [6.039, 10.303, 15.556], [5.766, 6.461, 14.557], [2.224, 8.45, 15.065], [9.791, 1.672, 13.448], [6.736, 2.75, 14.089], [5.352, 1.224, 14.12], [10.196, 1.17, 18.189], [3.053, 4.924, 16.889], [1.733, 3.977, 14.728], [3.18, 10.26, 20.391], [3.564, 7.332, 12.948], [7.692, 9.333, 15.596], [10.261, 2.466, 19.839], [6.864, 7.5, 16.386], [6.514, 4.898, 16.046]]}, "run_times": ["melt and quench of 2 cells with the learned potential PET-MAD, 64 runs (170 atoms): 2,720 to 5,560 s each on 4 vCPUs (AMD EPYC, Intel Xeon).", "r²SCAN relaxation, 128 runs (170 atoms): 458 to 3,159 s each on 16 vCPUs (AMD EPYC, Intel Xeon).", "HSE06 single point, 4 runs (170 atoms): 828 to 1,350 s each on 16 vCPUs (AMD EPYC, Intel Xeon)."]}